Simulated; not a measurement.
{"title": "The resistivity that dilute Si adds to RuAl", "method": "Plane-wave PAW DFT in our DFT code, at 570 eV with a Fermi–Dirac smearing of 0.1 eV. In a small cell of 64 sites, r²SCAN relaxed each defect from one or more shaken starts with no symmetry, and the lowest end was searched for lower electronic and magnetic states in each functional but LAK, which is run without spin, and only where r²SCAN finds no moment. A moment that gains under 0.01 eV is dropped. That form, and up to two within 0.2 eV of it, were then relaxed with their symmetry held in a large cell of 216 sites at the crystal's own lattice, which chose between them. The resistivity is that of a lone defect in the infinite metal, to all orders in the large cell's self-consistent potential (on 4×4×4 k-points), and is averaged over its equivalent sites and orientations. One at.% is one defect for each 100 of the crystal's atoms. PBEsol, RPBE and LAK take the same structure, scaled to their own volume of the crystal. It's the cold, dilute limit, with no phonons, clusters or Kondo effect, and with no spin–orbit coupling unless that is named.", "our tests": "In our r²SCAN tests on about ten symmetric defects in six good metals, a denser mesh or a smearing of 0.04 eV changed the resistivity by at most 2%, and a cell of half the size by at most 4% (or 5% for one very weak scatterer). On 28 impurities' places, about twice as many fresh starts of the same kinds found nothing lower by more than about 0.01 eV, but other kinds of start often did. The functionals' spread is no bound on the error. Where H, B, C, N, O, F, P, S, Cl or Ar stands for a host atom, it was also searched from farther off that site. That found a lower form or pair at about one site in five, as their records say. Other guests had that search only in a few roomy hosts. About 600 of the searched sites also had a wider search in VASP, which led to a still lower form or pair at about 4% of them, so some of the rest probably have one too.", "lab check": "This method passed its lab check on elemental metals. The main method differed from the measured residual resistivities of 67 solutes and vacancies, in 12 elemental metals, by 30% on average, where our limit for passing is 35%. The 6 vacancies were off by a factor of 1.6 on average (5 too high), and the 12 solutes in cobalt by a factor of 1.6 on average (11 too low). The worst was a magnetic solute, too low by a factor of 4.9 in r²SCAN, but within a quarter in three other functionals. The main method differed from 6 less certain values, among them Ru's only two, by a factor of 2.3 on average. We found no measurement for Rh, Ir or a compound.", "host": {"formula": "RuAl", "structure": "CsCl type", "space group": "Pm-3m (221)", "a, b and c in r²SCAN, Å": [2.984, 2.984, 2.984]}, "defects": [{"defect": "Si on the Ru site", "the added resistivity in the dilute limit, in µΩ·cm per at.%, as a mean over directions": {"r²SCAN": 7.83, "PBEsol": 8.02, "RPBE": 8.05, "LAK": 7.57}, "the methods' range, as % of their mean": 6, "that resistivity from the small cell, in r²SCAN": {"relaxed": 7.75, "with the host's atoms left on their sites": 8.79}, "the relaxed defect, in r²SCAN": {"nearest atoms' distances from it, Å (and those of their sites in the perfect crystal)": ["8 Al at 2.71 (2.58)", "6 Ru at 2.87 (2.98)"], "largest move of a host atom, Å": 0.13, "swelling of the crystal at a fixed number of sites, Å³, from the stress": 1.0, "Bader charge, e": -0.89, "host atoms' median Bader charges, e": {"Ru": -2.12, "Al": 2.12}}, "search": {"starts": 1}, "doubts": ["Some of these results are doubtful; see the notes after them."], "notes_on_the_results": {"doubts": ["In r²SCAN it lies 1.0 eV above two separate defects, Si on the Al site and Al on the Ru site, so it's probably only metastable against parting into those."]}}, {"defect": "Si on the Al site", "the added resistivity in the dilute limit, in µΩ·cm per at.%, as a mean over directions": {"r²SCAN": 0.502, "PBEsol": 0.473, "RPBE": 0.488, "LAK": 0.555}, "the methods' range, as % of their mean": 16, "that resistivity from the small cell, in r²SCAN": {"relaxed": 0.522, "with the host's atoms left on their sites": 0.151}, "the relaxed defect, in r²SCAN": {"nearest atoms' distances from it, Å (and those of their sites in the perfect crystal)": ["8 Ru at 2.53 (2.58)", "6 Al at 3.02 (2.98)"], "largest move of a host atom, Å": 0.06, "swelling of the crystal at a fixed number of sites, Å³, from the stress": -2.4, "Bader charge, e": 0.58, "host atoms' median Bader charges, e": {"Ru": -2.12, "Al": 2.12}}, "search": {"starts": 1}}], "where it sits": {"about": "Each place's energy over the lowest one's, in eV, with any host atom that it replaces returned to the crystal. Vibrations are left out, and this doesn't say how much dissolves. The energies depend on the host's chemical potentials, and are given at the two outer bounds, where one of its own point defects costs nothing. A compound that forms a second phase first can stop an eV or more short of either. A functional is left out if those defects lack it, or if in it they would form by themselves. A place that is lowest at both bounds is lowest at any composition, and otherwise these don't settle it.", "at the bound that is rich in Ru": {"on the Ru site": {"r²SCAN": 2.92, "PBEsol": 3.26, "RPBE": 3.0}, "on the Al site": {"r²SCAN": 0.0, "PBEsol": 0.0, "RPBE": 0.0}}, "at the bound that is rich in Al": {"on the Ru site": {"r²SCAN": 1.03, "PBEsol": 0.99, "RPBE": 0.92}, "on the Al site": {"r²SCAN": 0.0, "PBEsol": 0.0, "RPBE": 0.0}}, "halfway between those": {"on the Ru site": {"r²SCAN": 1.98, "PBEsol": 2.12, "RPBE": 1.96}, "on the Al site": {"r²SCAN": 0.0, "PBEsol": 0.0, "RPBE": 0.0}}}, "series": ["The resistivity of Si in place of an atom in conductors for wiring", "The resistivity of foreign atoms on the Ru site of RuAl", "The resistivity of foreign atoms on the Al site of RuAl"], "structures, in r²SCAN": {"crystal": {"primitive vectors, Å": [[2.9836, 0.0, 0.0], [0.0, 2.9836, 0.0], [0.0, 0.0, 2.9836]], "atoms, Å": ["Ru 0 0 0", "Al 1.4918 1.4918 1.4918"], "supercell, in primitive vectors": [[3, 3, 3], [-3, 3, -3], [-3, -3, 3]]}, "Si on the Ru site": {"place in the crystal, Å": [0.0, 0.0, 0.0], "nearest atoms, from there": ["Si 0 0 0", "Al 1.565 -1.565 -1.565", "Al -1.565 1.565 1.565", "Al 1.565 1.565 1.565", "Al 1.565 1.565 -1.565", "Al 1.565 -1.565 1.565", "Al -1.565 -1.565 -1.565", "Al -1.565 -1.565 1.565", "Al -1.565 1.565 -1.565", "Ru 2.87 0 0", "Ru -2.87 0 0", "Ru 0 0 2.87", "Ru 0 0 -2.87", "Ru 0 2.87 0", "Ru 0 -2.87 0", "Ru 0 2.985 -2.985", "Ru 0 -2.985 2.985", "Ru 0 -2.985 -2.985", "Ru 2.985 2.985 0", "Ru 2.985 -2.985 0", "Ru 2.985 0 2.985", "Ru 2.985 0 -2.985", "Ru -2.985 0 2.985", "Ru -2.985 2.985 0", "Ru 0 2.985 2.985", "Ru -2.985 -2.985 0", "Ru -2.985 0 -2.985"]}, "Si on the Al site": {"place in the crystal, Å": [1.492, 1.492, 1.492], "nearest atoms, from there": ["Si 0 0 0", "Ru 1.458 -1.458 -1.458", "Ru 1.458 1.458 -1.458", "Ru 1.458 -1.458 1.458", "Ru -1.458 -1.458 -1.458", "Ru -1.458 -1.458 1.458", "Ru -1.458 1.458 -1.458", "Ru -1.458 1.458 1.458", "Ru 1.458 1.458 1.458", "Al 3.02 0 0", "Al -3.02 0 0", "Al 0 0 3.02", "Al 0 0 -3.02", "Al 0 3.02 0", "Al 0 -3.02 0", "Al 0 2.976 -2.976", "Al 0 -2.976 2.976", "Al 0 -2.976 -2.976", "Al 2.976 2.976 0", "Al 2.976 -2.976 0", "Al 2.976 0 2.976", "Al 2.976 0 -2.976", "Al -2.976 0 2.976", "Al -2.976 2.976 0", "Al 0 2.976 2.976", "Al -2.976 -2.976 0", "Al -2.976 0 -2.976"]}}, "run_times": ["r²SCAN relaxation of the perfect crystal in our DFT code (2 atoms): 7 s on 8 vCPUs (AMD EPYC).", "r²SCAN relaxations from several starts, without symmetry, in our DFT code, 2 runs (64 atoms): 431 to 455 s each on 16 vCPUs (AMD EPYC).", "r²SCAN search for lower electronic states in our DFT code, 2 runs (64 atoms): 268 to 281 s each on 16 vCPUs (AMD EPYC).", "PBEsol stresses of the perfect crystal, for its volume, in our DFT code (2 atoms): 9 s on 8 vCPUs (AMD EPYC).", "PBEsol search for lower electronic states in our DFT code, 2 runs (64 atoms): 86 to 120 s each on 16 vCPUs (AMD EPYC).", "RPBE stresses of the perfect crystal, for its volume, in our DFT code (2 atoms): 11 s on 8 vCPUs (AMD EPYC).", "RPBE search for lower electronic states in our DFT code, 2 runs (64 atoms): 103 to 107 s each on 16 vCPUs (AMD EPYC).", "r²SCAN relaxation in our DFT code, 2 runs (216 atoms): 86 to 111 s each on 16 vCPUs (AMD EPYC, Intel Xeon).", "r²SCAN residual resistivity in our DFT code, 6 runs (64 to 216 atoms): 43 to 399 s each on 16 vCPUs (AMD EPYC, Intel Xeon).", "PBEsol residual resistivity in our DFT code, 2 runs (216 atoms): 241 to 316 s each on 16 vCPUs (AMD EPYC).", "RPBE residual resistivity in our DFT code, 2 runs (216 atoms): 198 to 409 s each on 16 vCPUs (AMD EPYC).", "LAK stresses of the perfect crystal, for its volume, in our DFT code (2 atoms): 10 s on 8 vCPUs (AMD EPYC).", "LAK residual resistivity in our DFT code, 2 runs (216 atoms): 276 to 321 s each on 16 vCPUs (AMD EPYC).", "r²SCAN single point on the perfect supercell in our DFT code, 2 runs (64 to 216 atoms): 7 to 30 s each on 16 vCPUs (AMD EPYC).", "PBEsol single point on the perfect supercell in our DFT code (216 atoms): 22 s on 16 vCPUs (AMD EPYC).", "RPBE single point on the perfect supercell in our DFT code (216 atoms): 27 s on 16 vCPUs (AMD EPYC).", "r²SCAN stresses of the perfect crystal, for its volume, in our DFT code (2 atoms): 10 s on 8 vCPUs (AMD EPYC)."]}